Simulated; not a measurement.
{"title": "Pt dissolved in NbC", "series": ["Guests in NbC, between the sites", "Guests in NbC, on the C site", "Guests in NbC, on the Nb site", "Pt in conducting carbides, between the sites", "Pt in conducting carbides, on a metal's site", "Pt in conducting carbides, on a non-metal's site"], "method": "Plane-wave PAW DFT in our DFT code, in a neutral periodic cell of the ideal crystal, of fixed size, at 0 K, with no zero-point energy or spin–orbit coupling. The learned potentials PET-MAD-S 1.6 and PET-OMat-S 1.0 proposed starting structures, and give none of the values. r²SCAN relaxed them with quicker settings: a 2×2×2 k-mesh, a smearing of 0.2 eV, coarser grids, larger cores for a host's late metals, and plane waves that fade out around 390 eV. r²SCAN's energies are single points at those structures, on a 5×5×5 mesh (interpolated from a coarser one) with that cutoff at 570 eV and a search for lower electronic and magnetic states, and are extrapolated from a smearing of 0.1 eV to none. PBEsol, RPBE and optB86b-vdW gave single points on the coarse mesh, with spin only where r²SCAN has moments and with those structures stretched to each one's own lattice, and take r²SCAN's correction for the mesh.", "definitions": "A solution energy is that of putting one guest atom in the crystal, and is positive where that costs energy. The guest comes from face-centred cubic Pt. A removed host atom goes to a reservoir at either of two limits. Each is where the host meets that pure element (body-centred cubic Nb; diamond) or, if that comes first, where the other element's vacancies cost nothing. Each method has its own limits, which are named as in r²SCAN. These are outer bounds, which ignore antisites, the host's other compounds and any that the guest would form. A relaxation volume is by how much the defect would swell a free crystal, from the cell's pressure. The strain energy is roughly what that swelling would take off the solution energy, and hasn't been taken off. A route's highest saddle includes the making of any vacancy, and so is its activation energy in equilibrium, along its easiest direction. Routes and sites that aren't listed aren't compared, and may be lower.", "known_errors": "These solution energies haven't been checked against measurements. Interstitials' barriers in compounds haven't been checked against measurements. In compounds, activation energies were on average 51% off the measured ones, and 9 of 10 were too high. That misses our mark for the values. In tests, a final mesh 1.6 times as dense moved 9 solution energies by 0.03 eV on average (0.9% of their size, and 0.06 eV at most). Cells of twice the size moved 15 solution energies by 0.05 eV on average (1.4% of their size, and 0.19 eV at most). VASP in our DFT code's place moved 9 solution energies by 0.01 eV on average (0.3% of their size, and 0.03 eV at most).", "doubts": ["Some of these results are doubtful; see the notes after them."], "host": {"name": "NbC", "structure": "rock salt", "space_group": "Fm-3m (225)", "r²SCAN lattice constants, Å": [4.482, 4.482, 4.482], "r²SCAN bulk modulus, GPa": 311, "supercell": "128 sites, at least 12.68 Å from their images", "formation energy, eV per atom": {"r²SCAN": -0.69, "PBEsol": -0.63, "RPBE": -0.61, "optB86b-vdW": -0.65}, "r²SCAN mean Bader charges, e": {"Nb": 1.85, "C": -1.85}, "r²SCAN chemical potentials, in eV from the pure elements'": {"Nb-rich (where C vacancies cost nothing)": {"Nb": -1.32, "C": -0.06}, "C-rich": {"Nb": -1.38, "C": 0.0}}}, "sites": {"on the Nb site": {"solution energy, eV": {"against pure Nb": {"r²SCAN": 5.04, "PBEsol": 5.02, "RPBE": 4.88, "optB86b-vdW": 5.0}, "Nb-rich (where C vacancies cost nothing)": {"r²SCAN": 3.72, "optB86b-vdW": 3.82}, "C-rich": {"r²SCAN": 3.65, "optB86b-vdW": 3.69}}, "agreement": "r²SCAN, PBEsol, RPBE and optB86b-vdW put its value against pure Nb from 4.88 to 5.04 eV, a spread of 3% of r²SCAN's value.", "in r²SCAN": {"guest's nearest atoms' distances, Å": {"C": [2.24, 2.24, 2.25, 2.25, 2.25, 2.25]}, "guest's Bader charge, e": 0.44, "guest's Bader volume, Å³": 14.4, "guest's moment, μB": 0.0, "relaxation volume, Å³": 0.1, "those distances in the perfect crystal, Å": {"C": [2.24, 2.24, 2.24, 2.24, 2.24, 2.24]}, "guest's distance from the site, Å": 0.0, "largest move of a host atom, Å": 0.07, "strain energy of the fixed cell, eV": 0.0, "atoms around the guest (x y z from it, Å)": "C 2.24 0.00 0.00; C 0.00 2.24 0.00; C 0.00 0.00 -2.25; C 0.00 0.00 2.25; C 0.00 -2.25 0.00; C -2.25 0.00 0.00; Nb 2.25 2.24 -0.01; Nb -0.01 2.24 2.25; Nb 2.24 -0.01 2.25; Nb -2.25 0.01 -2.25; Nb 0.01 -2.25 -2.25; Nb -2.25 -2.25 0.01; Nb 0.00 2.25 -2.26; Nb 2.25 0.00 -2.26; Nb 2.25 -2.26 0.00; Nb -2.26 2.26 0.00; Nb -2.26 0.00 2.26; Nb 0.00 -2.26 2.26"}}, "on the C site": {"solution energy, eV": {"against pure C": {"r²SCAN": 3.21, "PBEsol": 3.38, "RPBE": 3.21, "optB86b-vdW": 3.31}, "Nb-rich (where C vacancies cost nothing)": {"r²SCAN": 3.15, "optB86b-vdW": 3.18}, "C-rich": {"r²SCAN": 3.21, "optB86b-vdW": 3.31}}, "agreement": "r²SCAN, PBEsol, RPBE and optB86b-vdW put its value against pure C from 3.21 to 3.38 eV, a spread of 5% of r²SCAN's value.", "in r²SCAN": {"guest's nearest atoms' distances, Å": {"Nb": [2.49, 2.49, 2.49, 2.49, 2.49, 2.49], "C": [3.19, 3.19, 3.19, 3.19, 3.19, 3.19, 3.19, 3.19, 3.19, 3.19, 3.19, 3.19]}, "guest's Bader charge, e": -1.27, "guest's Bader volume, Å³": 18.5, "guest's moment, μB": 0.0, "relaxation volume, Å³": 14.6, "those distances in the perfect crystal, Å": {"Nb": [2.24, 2.24, 2.24, 2.24, 2.24, 2.24]}, "guest's distance from the site, Å": 0.0, "largest move of a host atom, Å": 0.25, "strain energy of the fixed cell, eV": 0.14, "atoms around the guest (x y z from it, Å)": "Nb 0.00 2.49 0.00; Nb -2.49 0.00 0.00; Nb 0.00 0.00 -2.49; Nb 0.00 0.00 2.49; Nb 2.49 0.00 0.00; Nb 0.00 -2.49 0.00; C -2.25 2.25 0.00; C 0.00 2.25 -2.26; C 2.26 2.25 0.00; C -2.25 0.00 2.26; C 2.25 0.00 -2.26; C -2.26 0.00 -2.26; C 0.00 2.26 2.26; C 2.26 0.00 2.26; C -2.26 -2.26 0.00; C 2.26 -2.26 0.00; C 0.00 -2.26 -2.26; C 0.00 -2.26 2.26"}}, "added, as an interstitial": {"solution energy, eV": {"r²SCAN": 7.26, "PBEsol": 7.18, "RPBE": 7.02, "optB86b-vdW": 7.23}, "agreement": "r²SCAN, PBEsol, RPBE and optB86b-vdW put it from 7.02 to 7.26 eV, a spread of 3% of r²SCAN's value.", "in r²SCAN": {"form": "The guest is on a site of C, 0.07 Å from its centre. An atom of C (2.1 Å from the guest) lies off the sites, 1.5 Å from an atom of C.", "guest's nearest atoms' distances, Å": {"C": [2.12], "Nb": [2.48, 2.49, 2.5, 2.51, 2.53, 2.56]}, "guest's Bader charge, e": -1.1, "guest's Bader volume, Å³": 17.7, "guest's moment, μB": 0.0, "relaxation volume, Å³": 21.9, "atoms around the guest (x y z from it, Å)": "C -1.55 -1.03 1.02; Nb 0.10 2.48 -0.03; Nb 0.10 0.01 -2.49; Nb 0.13 -0.06 2.50; Nb 0.15 -2.50 0.01; Nb 2.53 0.01 -0.02; Nb -2.54 0.25 -0.25; C -2.17 -2.08 0.14; C -2.18 -0.14 2.07; C 0.06 2.23 2.24; C 0.06 -2.25 -2.24; C 0.08 2.26 -2.27; C -2.21 2.33 -0.04; C -2.21 0.03 -2.34; C 2.32 -0.01 2.25; C 2.32 2.25 -0.01; C 2.32 0.00 -2.27; C 2.33 -2.26 0.00; C 0.13 -2.34 2.33", "strain energy of the fixed cell, eV": 0.32}}}, "compared": {"Nb-rich (where C vacancies cost nothing)": {"lowest of these sites": {"r²SCAN": "C site", "optB86b-vdW": "C site"}, "each route's highest saddle over the guest on its lowest site, or in a pair with a vacancy where that lies lower, eV": {"as an interstitial": {"r²SCAN": 7.0, "optB86b-vdW": 7.21}, "by Nb vacancies": {"r²SCAN": 6.85, "optB86b-vdW": 7.42}, "by C vacancies": {"r²SCAN": 3.15, "optB86b-vdW": 3.1}}, "such a pair's depth under the lowest site, with its vacancy paid for and with no clusters, eV": {"on C sites": {"r²SCAN": -0.01, "optB86b-vdW": 0.01}}, "lowest of these routes": {"r²SCAN": "by C vacancies", "optB86b-vdW": "by C vacancies"}}, "C-rich": {"lowest of these sites": {"r²SCAN": "C site", "optB86b-vdW": "C site"}, "each route's highest saddle over the guest on its lowest site, eV": {"as an interstitial": {"r²SCAN": 6.94, "optB86b-vdW": 7.07}, "by Nb vacancies": {"r²SCAN": 6.66, "optB86b-vdW": 7.03}, "by C vacancies": {"r²SCAN": 3.21, "optB86b-vdW": 3.22}}, "lowest of these routes": {"r²SCAN": "by C vacancies", "optB86b-vdW": "by C vacancies"}}}, "notes_on_the_results": {"doubts": ["In PBEsol and RPBE, unlike r²SCAN, this ideal crystal would gain by forming vacancies or its elements at any chemical potentials, so they have no values at the limits. In PBEsol that may come only from a slight distortion of the perfect supercell.", "The route as an interstitial has doubts, which its own record lists.", "The route by Nb vacancies has doubts, which its own record lists.", "The route by C vacancies has doubts, which its own record lists."]}, "run_times": ["r²SCAN relaxation of the perfect supercell, in our DFT code (128 atoms): 99 s on 16 vCPUs (AMD EPYC).", "r²SCAN single points at the full cutoff, on the fine mesh with a search for lower electronic states, and on the coarse mesh, in our DFT code, 6 runs (128 to 129 atoms): 38 to 47 s each on one H100.", "single points in PBEsol, RPBE, optB86b-vdW, in our DFT code, 4 runs (128 to 129 atoms): 12 to 22 s each on one H100.", "relaxations of a reference crystal or molecule in each functional, in our DFT code, 8 runs (1 to 8 atoms): 7 to 19 s each on 8 vCPUs (AMD EPYC, AMD EPYC 9755).", "a search for single sites' forms with the learned potential PET-OMat-S 1.0, which only proposes structures, 2 runs (128 atoms): 54 to 61 s each on 4 vCPUs (Intel Xeon).", "r²SCAN relaxations of one site, in our DFT code, 2 runs (128 atoms): 132 to 134 s each on 8 vCPUs (AMD EPYC 9755).", "a search for forms and paths with the learned potential PET-OMat-S 1.0, which only proposes structures (129 atoms): 926 s on 8 vCPUs (Intel Xeon).", "a stretch of the search for the lowest path, which is many r²SCAN relaxations and elastic bands, in our DFT code (129 atoms): 201 s on one H100."]}